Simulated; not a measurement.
{"title": "On bare anatase TiO₂(101), one Ti atom takes 3 Me₂amd", "sort": "removal by an acid", "process": "A model of a step in thermal atomic layer etching. Materials and reagents are varied systematically, so this pair needn't be a known or workable etch.", "surface": "bare anatase TiO₂(101). The reacting atom is one of the top Ti atoms, chosen for its low coordination. It starts with 5 O as neighbours.", "notation": "Each energy is that of its equation's right side less the left, so it's negative where energy is released. What isn't in square brackets is a gas. Me₂amd is N,N'-dimethylacetamidinate.", "series": [{"series": "On oxides, a metal atom takes 3 Me₂amd", "what_changes": "the surface", "here": "bare anatase TiO₂(101)"}, {"series": "On bare anatase TiO₂(101), one Ti atom takes 3 of an anionic ligand", "what_changes": "the ligand", "here": "Me₂amd"}, {"series": "On bare anatase TiO₂(101), one Ti atom takes one Me₂amd after another", "what_changes": "their number", "here": 3}], "method": {"slab": "The slab was cut from the bulk crystal, with 4 corrugated layers, of which the lowest is held. Its back is bare and relaxed. For this record DFT relaxed all but the 48 held atoms of the slab's 192 (Ti₆₄O₁₂₈), in a periodic cell of 12.73 by 12.73 Å at 107° (1.55 nm²) that is 32.5 Å high.", "dft": "Plane-wave PAW DFT in our DFT code, with a cutoff of 570 eV (around which the plane waves fade out), the Γ point alone, Gaussian smearing of 0.02 eV and a dipole correction. Each gas is one molecule in a box, at the same cutoff. Structures were converged on r²SCAN+rVV10's own forces, to 0.03 eV/Å unless a doubt says otherwise, by our optimiser, in which a learned potential only chooses the next point. Each energy is then a single point with a search for lower electronic states, magnetic ones included. The values in HSE06-D3(BJ), rev-vdW-DF2, RPBE and ωB97M-V are such single points on r²SCAN+rVV10's structures, and not those methods' own minima or saddles. RPBE has no dispersion term, so can put a state that dispersion binds, as it does a large adsorbed molecule, far too high.", "search": "Each changed surface was searched with the potential PET-MAD-S 1.6, learned from r²SCAN without spin, with D3(BJ) added, in 432 to 576 relaxations from random starts, short hot dynamics, ligands placed anew, hops of anions and hops of protons. Only forms in which every ligand is whole and bonded to the reacting atom, and no other metal atom has moved by over 1.6 Å, were counted. Those counts include a deeper search, from new starts and with more moves of anions, for the surface with 2 Me₂amd on its Ti atom and 2 H on its O atoms and the surface with 3 Me₂amd on its Ti atom and 3 H on its O atoms. Molecules' shapes and spins were searched with the learned potential OrbMol-v2. DFT relaxed the lowest one or few of each, and its own lowest is given. A lower form may exist."}, "known_errors": ["This sort missed our check against whether acetylacetone etches oxide powders continuously, a little or not at all, which tests only an order. Over 9 cases, the energy of an atom's whole removal from one flat face in r²SCAN+rVV10 put 7 of 20 like pairs (35%) in the measured order, where the mark was 75% and chance gives 50%. So these energies alone don't tell which oxides an acid etches. No other acid was tested. Split afterwards, 4 of 6 pairs of one valence were right, but only 3 of the other 14. The likely reason is that these energies lack the entropy of the gas that is used up, and so favour a metal that takes more ligands.", "A search with twice the effort and another seed led DFT to a form of one of the changed surfaces over 0.1 eV lower in 11 of 46 repeated cases (by up to 1.33 eV). Those repeats were made without any deeper search. On halides, slabs with 1.5 to 2.1 times the atoms changed 12 cases' energies by 0.076 eV on average (2.1% of their mean size), and by at most 0.22. VASP, on the same structures and where it found the same total moments, changed 26 cases' energies by 0.035 eV on average (1.3% of their mean size), and by at most 0.18. A finer k-mesh changed 24 cases' energies by 0.007 eV on average (0.2% of their mean size), and by at most 0.08.", "With two or more ligands on the atom, one search alone can miss a far lower form. ", "Molecules and crystals passed our check of the changes between like cases, against measured or tabulated enthalpies, which include the vibrations that these energies lack. r²SCAN+rVV10's mean errors, with their shares of the enthalpies' mean size, were 0.17 eV (5%) for 19 sublimations of halides, 0.10 eV (9%) for 13 gaseous dimers and adducts, 0.31 eV (33%) for 9 gas reactions that each exchange two to four F for Cl (half of it from InF₃ alone) and 0.33 eV (35%) for 4 reactions that form gaseous acetylacetonates. In the first two groups its values mostly lie above the enthalpies. On r²SCAN+rVV10's structures the four shares were 4, 8, 50 and 52% in HSE06-D3(BJ); 11, 10, 39 and 46% in rev-vdW-DF2; 43, 42, 41 and 53% in RPBE; 4, 5, 35 and 24% in ωB97M-V.", "Energies are electronic ones, extrapolated to no smearing, with no zero-point, thermal or entropy terms and no spin–orbit coupling. They hold for this slab and coverage, and the slab's size wasn't varied for this case.", "These are differences between minima. No barrier was calculated, nor any decomposition of the ligands, and each gas is the one written molecule, though some would condense or form larger ones."], "values": [{"quantity": "energy to take up the last ligand from its acid", "definition": "[the surface with 2 Me₂amd on its Ti atom and 2 H on its O atoms] + H(Me₂amd) → [the surface with 3 Me₂amd on its Ti atom and 3 H on its O atoms]", "eV": {"r²SCAN+rVV10": -0.19, "HSE06-D3(BJ)": -0.13, "rev-vdW-DF2": -0.19, "RPBE": 0.7, "ωB97M-V": -0.27}, "agreement": "The 4 methods with dispersion agree on the sign, and span 0.14 eV, or 74% of r²SCAN+rVV10's value. RPBE, without dispersion, has the opposite sign to r²SCAN+rVV10."}], "notes": ["In the search for the surface with 2 Me₂amd on its Ti atom and 2 H on its O atoms, the learned potential met a form 1.37 eV below its own lowest, in which a ligand was no longer bonded to the reacting atom, and which DFT didn't calculate. That form was passed over, so the state may be metastable.", "With 2 Me₂amd, the Ti atom has moved 3.4 Å from its site, and is already partly removed.", "In the search for the surface with 3 Me₂amd on its Ti atom and 3 H on its O atoms, the learned potential met a form 2.03 eV below its own lowest, in which a ligand was no longer bonded to the reacting atom, and which DFT didn't calculate. That form was passed over, so the state may be metastable.", "With 3 Me₂amd, the Ti atom has moved 4.9 Å from its site, and is already partly removed."], "states": {"about": "All of these are r²SCAN+rVV10's, unless a key names another method. An atom's number is its place in the cell, and a bonded neighbour is any atom within about 1.3 times the sum of the covalent radii. A slab's gap and edges are those of the whole thin slab at its k-points, surface states and underside included, so they aren't the material's own. The dipole is the whole cell's, and is positive where its positive end is on top. Numbers differ from state to state. Positions are those of the reacting atom, its ligands and their bonded neighbours, or of the atoms around a vacancy, with the vacuum along +z.", "each": [{"state": "the starting surface", "formula": "Ti₆₄O₁₂₈", "bonded_neighbours_Å": {"Ti181": "O149 1.77, O189 1.82, O173 1.97, O175 1.97, O164 2.03"}, "bonds_that_tie_it_to_the_surface_Å": {"Ti181": [1.77, 1.82, 1.97, 1.97, 2.03]}, "bader_charges_e": {"Ti181": 2.29}, "gap_eV": {"r²SCAN+rVV10": 2.84, "HSE06-D3(BJ)": 3.98}, "band_edges_from_the_vacuum_eV": {"r²SCAN+rVV10": {"highest_filled": -7.83, "lowest_empty": -4.99}, "HSE06-D3(BJ)": {"highest_filled": -8.55, "lowest_empty": -4.58}}, "dipole_e_Å": 0.01, "positions_Å": "O149 4.03 8.75 16.42; O164 6.37 7.03 17.39; O173 4.08 6.37 18.14; O175 6.32 9.41 18.14; Ti181 4.79 8.19 17.92; O189 3.51 9.14 18.80"}, {"state": "the surface with 2 Me₂amd on its Ti atom and 2 H on its O atoms", "formula": "Ti₆₄C₈H₂₀N₄O₁₂₈", "other_starts_relaxed_by_dft_lie_higher_by_eV": [0.18, 0.34, 0.39], "bonded_neighbours_Å": {"Ti181": "O189 1.87, O187 1.90, O165 2.06, N214 2.00, N198 2.14, N194 2.17, C196 2.62", "H193": "O149 0.99", "H209": "O175 0.97"}, "bonds_that_tie_it_to_the_surface_Å": {"Ti181": [1.87, 1.9, 2.06]}, "ligands'_bonds_to_metal_atoms_Å": ["Me₂amd: N194–Ti181 2.17, N198–Ti181 2.14, N198–Ti182 2.31", "Me₂amd: N210–Ti179 2.16, N214–Ti181 2.00"], "rise_from_its_starting_place_Å": 1.61, "bader_charges_e": {"Ti181": 2.23, "N194": -1.33, "N198": -1.26, "N210": -1.27, "N214": -1.28, "sum over the ligands": -0.87}, "gap_eV": {"r²SCAN+rVV10": 1.73, "HSE06-D3(BJ)": 2.65}, "dipole_e_Å": 1.35}, {"state": "the surface with 3 Me₂amd on its Ti atom and 3 H on its O atoms", "formula": "Ti₆₄C₁₂H₃₀N₆O₁₂₈", "other_starts_relaxed_by_dft_lie_higher_by_eV": [0.1, 0.14, 0.22, 0.36], "bonded_neighbours_Å": {"Ti181": "O186 1.95, N200 2.06, N230 2.07, N226 2.08, N215 2.15, N211 2.22, N196 2.25, C228 2.54, C213 2.59, C198 2.60", "H193": "O173 0.98", "H194": "O189 0.98", "H195": "O149 0.97"}, "bonds_that_tie_it_to_the_surface_Å": {"Ti181": [1.95]}, "ligands'_bonds_to_metal_atoms_Å": ["Me₂amd: N196–Ti181 2.25, N200–Ti181 2.06", "Me₂amd: N211–Ti178 2.29, N211–Ti181 2.22, N215–Ti181 2.15", "Me₂amd: N226–Ti181 2.08, N230–Ti181 2.07"], "rise_from_its_starting_place_Å": 2.96, "bader_charges_e": {"Ti181": 2.24, "N196": -1.31, "N200": -1.3, "N211": -1.26, "N215": -1.31, "N226": -1.3, "N230": -1.29, "sum over the ligands": -1.4}, "gap_eV": {"r²SCAN+rVV10": 1.48, "HSE06-D3(BJ)": 2.43}, "band_edges_from_the_vacuum_eV": {"r²SCAN+rVV10": {"highest_filled": -4.63, "lowest_empty": -3.15}, "HSE06-D3(BJ)": {"highest_filled": -5.17, "lowest_empty": -2.75}}, "dipole_e_Å": 1.56, "positions_Å": "O149 4.02 8.78 16.39; O173 3.98 6.27 18.29; Ti178 7.83 3.60 18.09; Ti181 6.69 4.78 20.88; O186 6.50 4.75 18.94; O189 3.58 9.17 18.87; H193 3.85 7.22 18.50; H194 4.53 9.38 18.83; H195 4.80 8.32 16.75; N196 8.65 5.67 21.54; C197 9.87 6.35 21.20; C198 8.41 5.26 22.76; C199 9.34 5.45 23.93; N200 7.24 4.61 22.86; C201 6.76 4.03 24.08; H202 9.69 7.39 20.91; H203 10.60 6.33 22.01; H204 10.35 5.85 20.34; H205 8.92 5.05 24.84; H206 9.56 6.51 24.07; H207 10.29 4.95 23.74; H208 5.76 3.63 23.90; H209 7.38 3.20 24.43; H210 6.67 4.75 24.89; N211 8.09 3.15 20.32; C212 9.48 2.93 20.72; C213 7.20 2.24 20.85; C214 7.60 0.84 21.21; N215 6.03 2.75 21.05; C216 4.99 2.00 21.74; H217 10.08 3.77 20.38; H218 9.57 2.86 21.81; H219 9.89 2.03 20.26; H220 7.92 0.80 22.26; H221 6.76 0.16 21.10; H222 8.43 0.50 20.59; H223 4.39 2.70 22.32; H224 4.34 1.50 21.03; H225 5.41 1.27 22.43; N226 6.13 6.77 21.14; C227 6.69 8.07 21.40; C228 4.85 6.47 21.32; C229 3.78 7.46 21.65; N230 4.68 5.16 21.19; C231 3.38 4.57 20.98; H232 7.56 8.21 20.77; H233 7.00 8.16 22.45; H234 5.98 8.86 21.18; H235 4.10 8.08 22.49; H236 3.59 8.12 20.80; H237 2.85 6.96 21.92; H238 2.68 5.28 20.53; H239 2.91 4.22 21.91; H240 3.48 3.70 20.32"}, {"state": "H(Me₂amd)", "formula": "C₄H₁₀N₂", "other_starts_relaxed_by_dft_lie_higher_by_eV": [0.05], "bonded_neighbours_Å": {"H1": "N2 1.00"}, "bader_charges_e": {"H1": 0.39, "N6": -1.24}}]}, "run_times": ["r²SCAN+rVV10 relaxation in our DFT code, with the learned potential PET-MAD choosing the steps, 10 runs (192 to 240 atoms): 134 to 774 s each on 16 vCPUs (AMD EPYC, Intel Xeon).", "r²SCAN+rVV10 single point in our DFT code, with a search for lower electronic states, 10 runs (192 to 240 atoms): 296 to 1,614 s each on 16 vCPUs (AMD EPYC, AMD EPYC 9R45, Intel Xeon).", "search for low forms with the learned potential PET-MAD and D3(BJ), 7 runs (195 to 240 atoms): 3,289 to 8,915 s each on 16 vCPUs (AMD EPYC).", "search for low forms with the learned potential PET-MAD and D3(BJ) (192 atoms): 4,160 s on 32 vCPUs (AMD EPYC).", "rev-vdW-DF2 single point in our DFT code, with a search for lower electronic states, 3 runs (192 to 240 atoms): 147 to 348 s each on 16 vCPUs (AMD EPYC, Intel Xeon).", "RPBE single point in our DFT code, with a search for lower electronic states, 3 runs (192 to 240 atoms): 111 to 410 s each on 16 vCPUs (Intel Xeon).", "HSE06-D3(BJ) single point in our DFT code, with a search for lower electronic states (192 atoms): 30 s on one H200.", "ωB97M-V single point in our DFT code, with a search for lower electronic states (192 atoms): 55 s on one H200.", "HSE06-D3(BJ) single point in our DFT code, with a search for lower electronic states (224 atoms): 1,422 s on 16 vCPUs (AMD EPYC).", "a run of our DFT code that needed more memory (224 atoms): 957 s on 16 vCPUs (AMD EPYC).", "ωB97M-V single point in our DFT code, with a search for lower electronic states (224 atoms): 4,413 s on 32 vCPUs (AMD EPYC 9755).", "HSE06-D3(BJ) single point in our DFT code, with a search for lower electronic states (240 atoms): 33 s on one H100.", "ωB97M-V single point in our DFT code, with a search for lower electronic states (240 atoms): 93 s on one H100.", "search for a molecule's low forms with the learned potential OrbMol-v2 (16 atoms): 80 s on 8 vCPUs (AMD EPYC).", "r²SCAN+rVV10 relaxation of a molecule in our DFT code, with the learned potential OrbMol-v2 choosing the steps, 2 runs (16 atoms): 28 to 30 s each on 16 vCPUs (AMD EPYC).", "r²SCAN+rVV10 single point of a molecule in our DFT code, with a search for lower electronic states, 2 runs (16 atoms): 45 to 47 s each on 8 vCPUs (AMD EPYC).", "rev-vdW-DF2 single point of a molecule in our DFT code, with a search for lower electronic states (16 atoms): 47 s on 8 vCPUs (AMD EPYC).", "RPBE single point of a molecule in our DFT code, with a search for lower electronic states (16 atoms): 29 s on 8 vCPUs (AMD EPYC).", "HSE06-D3(BJ) single point of a molecule in our DFT code, with a search for lower electronic states (16 atoms): 27 s on 16 vCPUs (AMD EPYC).", "ωB97M-V single point of a molecule in our DFT code, with a search for lower electronic states (16 atoms): 129 s on 16 vCPUs (AMD EPYC)."]}